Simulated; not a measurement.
{"formula": "Sr2Sn", "space_group": "Pnma", "property": "point defect", "of": {"defect": "Sn vacancy"}, "method": {"name": "HSE06 supercell at one k-point, with the atoms held where r²SCAN left them after a search in PBEsol, and corrected for its size", "program": "VASP 6.6.1, with our DFT code for the band gap and the permittivities, our DFT code for the step to the valence-band top, and pydefect 0.10.1 for the correction", "known_error": "Seven anion vacancies' levels were 0.5 eV from measured ones on average. Any check of this hybrid's levels against measurement, here or in the notes, used r²SCAN's step from the supercell's highest filled level to the valence-band top. None was repeated with the hybrid's own step, which is used here. That step is calculated in our DFT code, and is taken to be the same in VASP."}, "notes": ["Each charge's spin was chosen at a k-point that splits degenerate levels, and in PBEsol unless another came close there, so a higher one may be the true one."], "caution": "Some of these results are doubtful; see the notes after them.", "values": {"host_band_gap_eV": 0.59, "stable_charges": [2, 1, 0], "further_charges_may_be_stable": true, "transition_levels": [{"charges": "+2/+1", "above_valence_band_eV": 0.37, "below_conduction_band_eV": 0.22}, {"charges": "+1/0", "above_valence_band_eV": null, "below_conduction_band_eV": null}]}, "structure": {"cell": {"a": 8.462, "b": 5.377, "c": 10.102}, "sites": [["Sr", "4c", 0.0205, 0.25, 0.1793], ["Sr", "4c", 0.1544, 0.25, 0.5745], ["Sn", "4c", 0.2518, 0.25, 0.8941]], "relaxed_in": "r²SCAN", "starting_structure": "a measured one from the Crystallography Open Database"}, "ground_state": {"method": "r²SCAN", "program": "our DFT code", "energy_above_hull_meV_per_atom": 0, "magnetic_order": "none"}, "notes_on_the_results": {"notes": ["Charges from +4 to 0 were calculated, in a supercell of 48 atoms whose images lie 13.2 Å apart. There, at one mean-value k-point, away from Γ, VASP relaxed twelve defect structures with PBEsol, and then, with r²SCAN, the best at each charge that the defect held. A relaxation stops, often at its first step in the second functional, once it is predicted to gain under 4 meV more in the first or 8 meV in the second, and that gain is counted. One that runs out of steps may have up to 50 meV left. The size correction (after Kumagai and Oba) uses a static permittivity of 21 to 25 by axis, from our DFT code's perturbation theory with r²SCAN. That functional gives this crystal a direct gap of only 0.52 eV, so the permittivity is a rough one, from a coarse k-mesh that avoids the points of high symmetry.", "VASP then ran HSE06 on four of the defect's structures and on the perfect cell, with the atoms held. Those are the states that were stable in r²SCAN or might become so, and the hybrid hasn't tested any other charge. The valence-band top is the perfect cell's highest level, moved by HSE06's own step from its k-point to the true top, and the gap of 0.6 eV is HSE06's by our DFT code. These values leave out spin–orbit coupling, which narrows the ground state's gap by 0.02 eV. The step from the perfect cell's highest filled level to the valence-band top is 0.13 eV, by two HSE06 runs in our DFT code on r²SCAN's structures: the perfect supercell at its one k-point, and the crystal's own cell on a k-mesh. Having only one k-point shifts that level, usually downwards through the exact exchange, and counting the step from it cancels that error.", "A carrier is widely spread in the hybrid. In so small a cell its exchange with itself and the size correction then make its level too deep, so that isn't settled.", "As the Fermi level rises through the gap, the defect's charge goes from +2 to +1, then 0. (+2/+1) lies 0.37 eV above the valence-band top and 0.22 eV below the conduction-band bottom. (+1/0) isn't settled, and came out 0.57 eV above the valence-band top and 0.02 eV below the conduction-band bottom. No negative state was found to be stable in the gap.", "Counting from the valence-band top, the study from r²SCAN's energies, in the same gap, has (+2/+1) at 0.31 eV; (+1/0) at 0.53 eV.", "At a charge of +2, its 9 nearest Sr (at first 3.33 to 3.96 Å away) move by up to 0.2 Å outwards and 0.1 Å inwards. At a charge of +1, with one unpaired electron and 67% of the atoms' spin on five Sr, its 9 nearest Sr (at first 3.33 to 3.96 Å away) move by up to 0.2 Å outwards and 0.2 Å inwards. At a charge of 0, with two unpaired electrons and 64% of the atoms' spin on seven Sr, its 9 nearest Sr (at first 3.33 to 3.96 Å away) move by up to 0.2 Å outwards and 0.3 Å inwards.", "At a charge of 0 a carrier has a wide orbital, which in so small a cell gains up to 0.07 eV too much by exchange with itself, so it may be bound that much less.", "No run was made at a negative charge, since the search stops where PBEsol shows no level of the defect's own for more electrons, so such a state isn't ruled out.", "The remaining notes are on the crystal's structure and ground state.", "Learned potentials relaxed some other structures of this formula and put them higher, and DFT didn't calculate them, so one may still be lower.", "At its size, the gap in r²SCAN is typically 20 to 40% too narrow, by our tests, and can be under half the real one."]}, "run_times": {"this_property": ["Our DFT code, r²SCAN single point, 2 runs (12 atoms): 14 s (24 k-points) and 25 s (90 k-points) on 4 vCPUs (Intel Xeon).", "Our DFT code, HSE06 single point with band energies (12 atoms, 32 k-points, bands at 2 k-points): 91 s on 32 vCPUs (AMD EPYC).", "Our DFT code, r²SCAN single point with band energies (12 atoms, 54 k-points, bands at 4 k-points): 20 s on 4 vCPUs (Intel Xeon).", "Our DFT code, r²SCAN DFPT permittivity and Born charges with their ground state (12 atoms, 24 k-points): 2.7 min on 16 vCPUs (AMD EPYC).", "Our DFT code, r²SCAN DFPT Γ-point phonons with their ground state (12 atoms, 24 k-points): 6.1 min on 16 vCPUs (AMD EPYC).", "pydefect, finite-size charge corrections, 17 runs: 2 to 3 s each on 4 vCPUs (AMD EPYC), summing to 43 s.", "Our DFT code, HSE06 single point of the perfect supercell for the step to the valence-band top (48 atoms, 1 k-point): 23 s on 16 vCPUs (Intel Xeon).", "Our DFT code, HSE06 single point with band edges for the step to the valence-band top (12 atoms, 45 k-points): 24 s on 16 vCPUs (Intel Xeon).", "Its runs, timed or not, include those on the perfect crystal, and the semilocal search for the defect's structures."]}}